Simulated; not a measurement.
{"material": "amorphous La₄₉Hf₃₁Al₂₀ oxide", "family": "amorphous high-κ oxides", "design": {"base": "La", "second": "Al", "second_percent": 20, "third": "Hf", "third_percent": 31, "fourth": null, "fourth_percent": 0, "nitrogen": 0}, "nominal_atomic_percent": {"Al": 7.53, "Hf": 11.68, "La": 18.46, "O": 62.34}, "method": "One cell of this glass, which learned potentials quenched from the melt and DFT then relaxed. One cell's values scatter about the glass's. Springs kept the hot anions from pairing. So fast a quench leaves more disorder than a real glass has, and the composition may really crystallise or unmix. VASP then calculated the cells in r²SCAN+rVV10 at one k-point, without spin. A cell counts as relaxed if no force is over 0.15 eV/Å. A learned potential proposes how the ions follow a strain or a field, and directions in which it slides are pinned. That can leave one cell's modulus a fifth too high. The moduli are Voigt's averages, an upper bound. Neighbours are counted within 1.32 times the cation's usual distance to its three nearest anions, and their means are over the cations. The mean bond length averages each kind of bond's median. The formation energy is from the elements' crystals and molecules, whose runs had their own cutoff and k-meshes, with no correction. The electrons' responses are plain r²SCAN's. The spectrum is of independent electrons on a finer mesh, with the empty bands raised by HSE06's shift. Tauc's line is fitted where α is 30,000 to 200,000 per cm, and no gap is given where it ends well below the cells' lowest transitions. The index is at 633 nm, from ε∞ in a finite field, with that spectrum's dispersion.", "check_against_measurements": {"summary": "Against measurements on dense films and bulk glasses of oxides and oxynitrides, this method's mean error, and its root-mean-square error in a change, were: density 1% low and 5% (45 cases); Young's modulus 18% low and 21% (29 cases); index 1% high and 3% (34 cases); dielectric constant κ 3% low and 37% (76 cases); Tauc gap 13% low and 23% (31 cases, and 1 with no value). Over amorphous materials of all sorts, they were 1% high and 2% for 50 bond lengths, and 1% high and 13% for 53 coordination numbers. No formation energy or thermal conductivity was compared.", "properties": {"density": {"bar": "met", "least_change_taken_as_resolved": "12%"}, "Young's modulus": {"bar": "missed, with an error in a change of 21% (23% among films), against a bar of 11% and 64% for predicting no change", "least_change_taken_as_resolved": "26%"}, "refractive index": {"bar": "missed, with an error in a change of 4.1% among films, against a bar of 3.5% and 19% for predicting no change", "least_change_taken_as_resolved": "7%"}, "dielectric constant κ": {"bar": "missed, with an error in a change of 37% (45% among films), against a bar of 15% and 90% for predicting no change", "least_change_taken_as_resolved": "57%"}, "Tauc gap": {"bar": "missed, with an error in a change of 23%, against a bar of 9% and 39% for predicting no change", "least_change_taken_as_resolved": "26%"}, "mean bond length": {"bar": "missed, with an error in a change of 2.7% among films, against a bar of 2% and 22% for predicting no change", "least_change_taken_as_resolved": "4%"}, "mean coordination number": {"bar": "missed, with an error in a change of 13% (15% among films), against a bar of 10% and 69% for predicting no change", "least_change_taken_as_resolved": "17%"}}}, "known_limit": "In the comparison with measurements, five of nine films with much La or Zr had a calculated κ of 1.6 to 1.8 times the measured one, though two of LaLuO₃ had a third too little. So a rise in κ that comes from adding either may not be real.", "atoms_in_the_cell": {"Al": 7, "Hf": 12, "La": 19, "O": 63}, "density_g_per_cm3": 6.777, "youngs_modulus_gpa": 104.651, "mean_coordination": 6.105, "mean_bond_length_angstrom": 2.277, "formation_energy_ev_per_atom": -3.642, "static_dielectric_constant": 21.732, "refractive_index": 2.013, "tauc_gap_ev": 5.447, "bulk_modulus_gpa": 102.236, "shear_modulus_gpa": 39.36, "electronic_dielectric_constant": 3.94, "hse06_gap_between_levels_at_gamma_ev": 5.118, "failures": [], "structure_from_the_learned_potential": {"cubic_cell_side_angstrom": 11.361, "positions_angstrom": {"Al": [[2.628, 0.649, 3.568], [0.5, 5.529, 7.232], [0.281, 11.084, 8.77], [3.241, 1.093, 8.842], [7.602, 9.176, 4.464], [6.796, 7.423, 9.222], [6.832, 6.263, 7.037]], "Hf": [[10.585, 4.828, 1.878], [9.235, 4.036, 5.93], [10.726, 0.693, 1.57], [2.8, 4.117, 8.567], [10.79, 8.785, 0.279], [5.629, 1.841, 10.328], [8.252, 7.153, 1.38], [3.633, 7.401, 8.376], [8.098, 1.313, 4.577], [5.075, 7.555, 2.07], [0.566, 2.502, 7.006], [4.414, 7.64, 5.159]], "La": [[5.612, 5.217, 10.949], [4.916, 2.219, 6.081], [7.465, 10.318, 10.956], [0.194, 2.79, 10.417], [2.994, 2.469, 1.129], [10.79, 10.744, 4.925], [6.185, 10.095, 7.4], [2.333, 4.484, 4.385], [6.565, 4.624, 3.767], [2.384, 10.307, 11.135], [9.288, 5.412, 9.789], [7.994, 2.532, 1.095], [9.84, 8.638, 7.998], [8.422, 1.488, 8.192], [2.462, 10.564, 6.394], [1.812, 6.252, 11.089], [5.489, 11.054, 2.706], [9.818, 7.033, 4.612], [1.646, 8.385, 3.119]], "O": [[10.458, 7.441, 10.132], [5.128, 6.439, 6.676], [2.039, 11.064, 8.91], [4.038, 8.81, 3.331], [1.654, 10.633, 4.059], [4.452, 2.79, 8.764], [9.783, 0.964, 3.356], [6.351, 0.735, 0.584], [2.492, 8.212, 9.688], [6.472, 6.129, 1.619], [6.809, 5.686, 8.751], [5.34, 8.344, 9.215], [7.44, 3.136, 5.482], [8.415, 10.319, 8.701], [3.879, 5.663, 9.45], [3.779, 8.746, 6.835], [7.574, 10.81, 3.823], [9.214, 3.829, 7.906], [3.893, 6.601, 0.85], [6.931, 2.069, 3.153], [9.735, 1.996, 5.941], [1.877, 2.2, 8.642], [2.148, 6.075, 7.577], [9.545, 4.672, 3.772], [10.236, 6.963, 1.931], [1.095, 1.057, 5.908], [4.042, 0.556, 4.644], [4.139, 0.395, 7.47], [1.141, 5.166, 2.337], [10.843, 1.304, 8.525], [6.051, 8.991, 5.257], [2.62, 6.849, 4.681], [2.086, 2.286, 3.251], [11.246, 10.162, 1.853], [1.337, 8.277, 0.765], [7.916, 7.842, 3.31], [8.97, 9.128, 5.574], [11.131, 4.949, 11.205], [10.445, 6.506, 7.049], [3.32, 0.209, 1.946], [7.605, 7.217, 10.717], [5.203, 3.226, 0.542], [7.885, 5.677, 5.786], [8.889, 9.004, 0.81], [0.101, 4.282, 5.929], [1.054, 1.084, 0.413], [7.53, 7.83, 7.678], [11.243, 10.141, 10.218], [5.278, 6.489, 3.809], [2.582, 3.426, 6.6], [6.416, 0.459, 9.171], [7.394, 2.914, 10.176], [10.433, 2.84, 1.357], [4.578, 3.752, 4.406], [3.769, 0.898, 10.536], [8.667, 5.076, 0.833], [0.093, 8.529, 4.683], [0.044, 10.194, 7.269], [9.222, 0.633, 0.314], [2.324, 3.852, 10.646], [6.002, 9.136, 1.271], [7.103, 0.658, 6.294], [0.575, 4.322, 8.531]]}}, "structure_relaxed_by_dft": {"cubic_cell_side_angstrom": 11.357, "positions_angstrom": {"Al": [[2.632, 0.631, 3.564], [0.506, 5.536, 7.22], [0.274, 11.079, 8.778], [3.237, 1.116, 8.842], [7.601, 9.173, 4.475], [6.796, 7.422, 9.217], [6.826, 6.26, 7.033]], "Hf": [[10.578, 4.83, 1.865], [9.234, 4.04, 5.925], [10.717, 0.705, 1.561], [2.799, 4.123, 8.553], [10.784, 8.773, 0.29], [5.626, 1.832, 10.329], [8.239, 7.16, 1.381], [3.637, 7.403, 8.378], [8.098, 1.314, 4.581], [5.071, 7.535, 2.084], [0.538, 2.505, 7.002], [4.409, 7.645, 5.161]], "La": [[5.637, 5.205, 10.937], [4.908, 2.223, 6.072], [7.47, 10.313, 10.943], [0.191, 2.793, 10.401], [3.002, 2.464, 1.126], [10.789, 10.727, 4.896], [6.159, 10.098, 7.4], [2.339, 4.468, 4.375], [6.579, 4.626, 3.759], [2.37, 10.311, 11.135], [9.284, 5.422, 9.766], [7.987, 2.528, 1.09], [9.838, 8.639, 7.983], [8.406, 1.485, 8.192], [2.447, 10.567, 6.419], [1.825, 6.238, 11.1], [5.49, 11.027, 2.704], [9.807, 7.031, 4.608], [1.658, 8.396, 3.112]], "O": [[10.435, 7.45, 10.124], [5.118, 6.451, 6.696], [2.033, 11.079, 8.906], [4.046, 8.812, 3.343], [1.658, 10.619, 4.072], [4.437, 2.779, 8.769], [9.776, 0.969, 3.353], [6.329, 0.719, 0.584], [2.498, 8.225, 9.689], [6.469, 6.12, 1.617], [6.807, 5.679, 8.748], [5.346, 8.352, 9.211], [7.434, 3.131, 5.495], [8.406, 10.313, 8.696], [3.876, 5.664, 9.458], [3.772, 8.748, 6.832], [7.58, 10.804, 3.831], [9.247, 3.825, 7.911], [3.879, 6.573, 0.882], [6.941, 2.079, 3.15], [9.728, 1.992, 5.941], [1.869, 2.208, 8.624], [2.154, 6.09, 7.574], [9.53, 4.675, 3.774], [10.234, 6.964, 1.913], [1.086, 1.063, 5.905], [4.054, 0.555, 4.631], [4.131, 0.4, 7.473], [1.141, 5.159, 2.325], [10.834, 1.302, 8.527], [6.051, 8.989, 5.259], [2.629, 6.831, 4.66], [2.084, 2.265, 3.242], [11.24, 10.167, 1.858], [1.337, 8.273, 0.773], [7.913, 7.838, 3.318], [8.972, 9.126, 5.579], [11.12, 4.954, 11.199], [10.423, 6.487, 7.048], [3.309, 0.172, 1.94], [7.599, 7.216, 10.715], [5.218, 3.226, 0.552], [7.877, 5.666, 5.785], [8.884, 9.003, 0.816], [0.1, 4.291, 5.918], [1.044, 1.091, 0.403], [7.531, 7.818, 7.672], [11.238, 10.137, 10.224], [5.314, 6.498, 3.829], [2.6, 3.441, 6.589], [6.401, 0.462, 9.157], [7.393, 2.912, 10.16], [10.428, 2.837, 1.362], [4.58, 3.755, 4.384], [3.766, 0.905, 10.537], [8.653, 5.062, 0.84], [0.09, 8.51, 4.673], [0.041, 10.197, 7.269], [9.218, 0.637, 0.291], [2.322, 3.838, 10.65], [6.011, 9.104, 1.279], [7.102, 0.652, 6.294], [0.596, 4.326, 8.51]]}}, "run_times": ["melt and quench on the learned potential PET-MAD-S 1.6 (with VASP's single points, to correct its pressure), 6 runs (98 to 101 atoms): 6,155 to 6,948 s each on 4 vCPUs (AMD EPYC).", "r²SCAN+rVV10 relaxation in VASP, 6 runs (98 to 101 atoms): 419 to 3,150 s each on 16 vCPUs (AMD EPYC, Intel Xeon).", "r²SCAN response to a field in VASP, 4 runs (98 to 101 atoms): 2,675 to 4,032 s each on 16 vCPUs (AMD EPYC, Intel Xeon).", "r²SCAN+rVV10 force constants in VASP, 4 runs (98 to 101 atoms): 1,443 to 2,608 s each on 16 vCPUs (AMD EPYC, Intel Xeon).", "r²SCAN+rVV10 elastic constants in VASP, 6 runs (98 to 101 atoms): 1,649 to 4,802 s each on 16 vCPUs (AMD EPYC, Intel Xeon).", "HSE06 levels in VASP, 4 runs (98 to 101 atoms): 333 to 574 s each on 16 vCPUs (AMD EPYC, Intel Xeon).", "r²SCAN optical spectrum in VASP, 4 runs (98 to 101 atoms): 905 to 1,526 s each on 16 vCPUs (AMD EPYC, Intel Xeon)."]}